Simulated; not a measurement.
{"formula": "Ce3Ni2Si8", "space_group": "Cmmm", "property": "relaxed structure and formation energy", "method": {"name": "r²SCAN", "program": "dft", "known_error": "On alloys and other crystals with few anions or none in our tests, it missed measured formation enthalpies by 0.05 eV per atom and volumes by 1.5% on average."}, "notes": ["A learned potential took the relaxation's first steps, and DFT finished it. No distortion of lower symmetry was looked for, except any that an order of spins or orbitals brings, so the crystal may be unstable against one.", "The hull is built from a list of measured and predicted phases of these elements, in the same method. Most of those were relaxed by a learned potential and then loosely by DFT, which in a few left the potential's cell as it was.", "In our tests the cohesive energies of 22 transition metals missed by 0.4 eV per atom on average, and a compound carries its elements' errors in proportion.", "The states at the Fermi level are averaged over about 0.1 eV.", "A label such as Ce1 counts that element's sites, in the structure's order.", "The formation energy is relative to fcc Ce, ferromagnetic fcc Ni and diamond Si.", "Our list of phases has no other structure of this formula, so none was compared.", "r²SCAN leaves the 4f electron of trivalent Ce at the Fermi level, which can make an insulator a metal. A partly filled 4f shell has several states in r²SCAN, and a calculation can end in one that is up to 0.1 eV per atom above the lowest.", "r²SCAN can give a metal moments that are too large, or that the real one lacks, and can choose the wrong order.", "The moment on Ce is the spin alone, without the orbital moment, which opposes the spin and is usually larger."], "values": {"formation_energy_eV_per_atom": -0.621, "energy_above_hull_meV_per_atom": 55, "cohesive_energy_eV_per_atom": 5.13, "band_gap_eV": 0.0, "states_at_fermi_level_per_eV_per_atom": 0.51, "unenhanced_sommerfeld_coefficient_mJ_per_K2_per_mol_of_atoms": 1.21, "density_g_per_cm3": 5.58, "volume_Å3_per_atom": 17.46, "magnetic_order": "antiferromagnetic", "kind_of_order_is_decided_in_this_method": true, "net_moment_μB_per_formula_unit": 0.0, "dimensions_of_bonding": 3, "is_polar": false, "nearest_neighbours_Å": {"Ni–Si": 2.29, "Si–Si": 2.37, "Ce–Si": 3.12}, "neighbours": {"Ce1": "16 Si (12 at 3.20 and 4 at 3.25 Å) and 2 Ni at 3.39 Å", "Ce2": "10 Si at 3.12 to 3.17 Å, 4 Ni at 3.29 Å and 2 Ce at 3.87 Å [1 more Si at 3.61 Å]", "Ni": "5 Si (2 at 2.29, 2 at 2.32 and 1 at 2.35 Å) and 5 Ce (4 at 3.29 and 1 at 3.39 Å)", "Si1": "1 Ni at 2.35 Å, 2 Si at 2.48 Å and 6 Ce (4 at 3.12 and 2 at 3.14 Å)", "Si2 and Si3": "2 Ni at 2.29 to 2.32 Å, 2 Si at 2.44 to 2.46 Å and 4 Ce at 3.13 to 3.25 Å [4 more Si at 2.97 Å]", "Si4": "5 Si (1 at 2.37, 2 at 2.44 and 2 at 2.46 Å) and 4 Ce at 3.20 Å [1 more Ce at 3.61 Å]"}, "lowest_mixture_of_other_formulas": [{"formula": "CeNiSi2", "space_group": "Cmcm", "share_of_atoms": 0.615, "formation_energy_eV_per_atom": -0.845, "structure_is_from": "the Materials Project"}, {"formula": "CeSi2", "space_group": "I4_1/amd", "share_of_atoms": 0.231, "formation_energy_eV_per_atom": -0.676, "structure_is_from": "the Materials Project"}, {"formula": "Si", "share_of_atoms": 0.154}], "energy_above_that_mixture_meV_per_atom": 55}, "measured": ["Measured at an unlisted temperature: a = 4.085 Å, b = 25.956 Å and c = 4.179 Å (Bulletin de l'Academie Polonaise des Sciences, Serie des Sciences Chimiques 20, 1029, 1972; COD 1528894). The relaxed volume is 2.4% larger. In the measured cell, the relaxed fractional coordinates put every atom within 0.08 Å of its measured place.", "Measured: volume 17.04 Å³/atom (diffraction)."], "structure": {"cell": {"a": 4.16, "b": 25.699, "c": 4.246}, "sites": [["Ce", "2a", 0, 0, 0], ["Ce", "4j", 0, 0.3134, 0.5], ["Ni", "4i", 0, 0.1321, 0], ["Si", "4i", 0, 0.2237, 0], ["Si", "4i", 0, 0.4053, 0], ["Si", "4j", 0, 0.0957, 0.5], ["Si", "4j", 0, 0.4539, 0.5]], "relaxed_in": "r²SCAN", "before_relaxation": {"source": "a measured one from the Crystallography Open Database", "space_group": "Cmmm", "cell": {"a": 4.085, "b": 25.956, "c": 4.179}, "sites": [["Ce", "2a", 0, 0, 0], ["Ce", "4j", 0, 0.3162, 0.5], ["Ni", "4i", 0, 0.1335, 0], ["Si", "4i", 0, 0.224, 0], ["Si", "4i", 0, 0.4077, 0], ["Si", "4j", 0, 0.0941, 0.5], ["Si", "4j", 0, 0.4534, 0.5]]}}, "notes_on_the_results": {"notes": ["The relaxed crystal is itself among the listed phases, one from the Materials Project, and the Materials Project or the COD lists a sample in its space group."]}, "run_times": {"relaxation_and_ground_state": ["r²SCAN single point, 2 runs (13 atoms): 70 s (200 k-points, light settings) and 5.9 min (60 k-points, spin-polarised) on 4 vCPUs (AMD EPYC).", "r²SCAN single point, 15 runs (spin-polarised): from 39 s (13 atoms, 200 k-points, light settings) to 25 min (26 atoms, 120 k-points, light settings) on 16 vCPUs (AMD EPYC), summing to 1.9 h.", "r²SCAN relaxation, 2 runs (13 atoms, spin-polarised): 2.8 min (243 k-points, 6 steps) and 3.6 min (480 k-points, 5 steps) on 16 vCPUs (AMD EPYC).", "r²SCAN relaxation, 6 runs (26 atoms, spin-polarised): from 31 min (135 k-points, 7 steps) to 55 min (135 k-points, 9 steps) on 32 vCPUs (AMD EPYC), summing to 4.1 h.", "r²SCAN relaxation, with its SCF unconverged, 5 runs (26 atoms, spin-polarised): from 3.3 min (135 k-points) to 12 min (240 k-points) on 16 vCPUs (AMD EPYC), summing to 45 min.", "r²SCAN relaxation, stopped by an error (26 atoms, 135 k-points, spin-polarised): 7.8 min on 16 vCPUs (AMD EPYC).", "r²SCAN single point with band energies (26 atoms, 240 k-points, bands at 98 k-points, spin-polarised): 24 min on 16 vCPUs (AMD EPYC).", "Together these used 184 vCPU-hours."]}}